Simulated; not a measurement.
{"formula": "YMg2Ge", "space_group": "P4/mmm", "property": "Bader charges", "method": {"name": "r²SCAN, with Bader's analysis of the density", "program": "our DFT code", "known_error": "In our tests on over 100 crystals, our DFT code's and VASP's mean charges of an element differed by 0.01 e in the median, and by about 0.3 e at most, in perchlorates, where our DFT code's match a calculation with all the electrons."}, "notes": ["A Bader charge is not an oxidation state: in a salt it's usually smaller, and in an alloy it also counts how the atoms share the space.", "Our own script averages the atoms' charges, and gives any maximum of the density on a bond between two like atoms of a non-metal or metalloid to those atoms.", "Electrons between the atoms, as in an electride, count as an atom's unless the density has a maximum there."], "values": {"mean_charges_e": {"Y": 1.29, "Mg": 0.62, "Ge": -2.53}, "mean_basin_volumes_Å3": {"Y": 18.3, "Mg": 14.5, "Ge": 39.5}}, "structure": {"cell": {"a": 4.31, "c": 4.676}, "sites": [["Y", "1a", 0, 0, 0], ["Mg", "2e", 0, 0.5, 0.5], ["Ge", "1c", 0.5, 0.5, 0]], "relaxed_in": "r²SCAN", "starting_structure": "a calculated one from the Alexandria database"}, "ground_state": {"method": "r²SCAN", "program": "our DFT code", "energy_above_hull_meV_per_atom": 155, "magnetic_order": "none"}, "run_times": {"this_property": ["Our DFT code, r²SCAN single point with Bader charges (4 atoms, 2,366 k-points): 22 s on 4 vCPUs (Intel Xeon)."]}}